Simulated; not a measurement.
{"formula": "V2RuIr5", "space_group": "Amm2", "property": "plasma frequency and Fermi velocity", "method": {"name": "r²SCAN", "program": "The DFT code and BoltzTraP2 26.3.1", "known_error": "In our tests on 28 metals, its plasma frequencies missed the measured ones by 13% in the median and were mostly too high, most of all in the magnets Fe and FeSn, at 1.7 and 2.6 times the measured."}, "notes": ["BoltzTraP2 interpolated the bands from 2130 irreducible k-points. The sums over the Fermi surface are at 300 K, without spin–orbit coupling. The plasma frequency is Drude's, unscreened. All electrons are taken to have one mean free path λ, which isn't calculated. Correlations that make electrons heavier are left out."], "structure": {"cell": {"a": 4.318, "b": 5.407, "c": 9.397}, "sites": [["V", "2a", 0, 0, 0], ["V", "2b", 0.5, 0, 0.3351], ["Ru", "2a", 0, 0, 0.4989], ["Ir", "2b", 0.5, 0, 0.8346], ["Ir", "4d", 0, 0.2491, 0.2512], ["Ir", "4e", 0.5, 0.2491, 0.0826]], "relaxed_in": "r²SCAN", "starting_structure": "a calculated one from the Open Quantum Materials Database"}, "values": {"plasma_frequency_eV": 4.52, "rms_fermi_velocity_1e5_m_per_s": 4.79, "resistivity_times_mean_free_path_1e-16_ohm_m2": 12.5, "lowest_plasma_frequency_eV": 4.39, "highest_plasma_frequency_eV": 4.68, "resistivity_times_mean_free_path_along_best_axis_1e-16_ohm_m2": 12.3, "resistivity_times_mean_free_path_along_worst_axis_1e-16_ohm_m2": 12.6}, "ground_state": {"method": "r²SCAN", "program": "dft", "energy_above_hull_meV_per_atom": 0, "magnetic_order": "none"}, "notes_on_the_results": {"notes": ["The plasma frequency is 4.68 eV along a, 4.47 along c and 4.39 along b, with a root mean square of 4.52. On their own k-mesh, these sums have 0.47 states per eV and atom at the Fermi level.", "The resistivity times λ is 12.3 × 10⁻¹⁶ Ω m² along c, 12.5 along b and 12.6 along a, with a harmonic mean of 12.5."]}, "run_times": {"this_property": ["r²SCAN single point with band energies (8 atoms, 420 k-points, bands at 125 k-points): 29 s on 4 vCPUs (AMD EPYC).", "r²SCAN single point with band energies, 7 runs (8 atoms, 420 k-points): from 14 s (bands at 301 k-points) to 27 s (bands at 1,065 k-points) on 16 vCPUs, summing to 2.5 min.", "BoltzTraP2, band interpolation and Boltzmann transport, 4 runs (8 atoms, 9 bands): from 11 s (125 irreducible k-points) to 37 s (2,130 irreducible k-points) on 4 vCPUs (AMD EPYC), summing to 76 s.", "Together these used 47 vCPU-minutes."]}}